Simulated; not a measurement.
{"formula": "VPd9Sb2", "space_group": "P4/mmm", "property": "Bader charges", "method": {"name": "r²SCAN, with Bader's analysis of the density", "program": "our DFT code", "known_error": "In our tests on over 100 crystals, our DFT code's and VASP's mean charges of an element differed by 0.01 e in the median, and by about 0.3 e at most, in perchlorates, where our DFT code's match a calculation with all the electrons."}, "notes": ["Sites are numbered by element in the order of the structure's list, and are given only where an element's atoms differ by 0.05 e or more.", "A Bader charge is not an oxidation state: in a salt it's usually smaller, and in an alloy it also counts how the atoms share the space.", "Our own script averages the atoms' charges, and gives any maximum of the density on a bond between two like atoms of a non-metal or metalloid to those atoms.", "Electrons between the atoms, as in an electride, count as an atom's unless the density has a maximum there.", "The values leave out spin–orbit coupling.", "The remaining notes are on the crystal's structure and ground state.", "r²SCAN can give a metal moments that are too large, or that the real one lacks, and can choose the wrong order."], "structure": {"cell": {"a": 3.977, "c": 11.907}, "sites": [["V", "1a", 0, 0, 0], ["Pd", "1c", 0.5, 0.5, 0], ["Pd", "2e", 0, 0.5, 0.5], ["Pd", "2h", 0.5, 0.5, 0.3309], ["Pd", "4i", 0, 0.5, 0.1586], ["Sb", "2g", 0, 0, 0.328]], "relaxed_in": "r²SCAN", "starting_structure": "a calculated one from the Alexandria database"}, "values": {"mean_charges_e": {"V": 1.26, "Pd": -0.28, "Sb": 0.62}, "charges_of_unlike_sites_e": {"Pd1": -0.36, "Pd2": -0.2, "Pd3": -0.22, "Pd4": -0.32}, "mean_basin_volumes_Å3": {"V": 10.4, "Pd": 16.0, "Sb": 17.1}}, "ground_state": {"method": "r²SCAN", "program": "our DFT code", "energy_above_hull_meV_per_atom": 44, "magnetic_order": "antiferromagnetic"}, "run_times": {"this_property": ["Our DFT code, r²SCAN single point with Bader charges (24 atoms, 243 k-points, spin-polarised): 1.8 min on 16 vCPUs (Intel Xeon)."]}}